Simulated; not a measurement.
{"formula": "YZrB4", "space_group": "Immm", "property": "Bader charges", "method": {"name": "r²SCAN, with Bader's analysis of the density", "program": "our DFT code", "known_error": "In our tests on over 100 crystals, our DFT code's and VASP's mean charges of an element differed by 0.01 e in the median, and by about 0.3 e at most, in perchlorates, where our DFT code's match a calculation with all the electrons."}, "notes": ["A Bader charge is not an oxidation state: in a salt it's usually smaller, and in an alloy it also counts how the atoms share the space.", "Our own script averages the atoms' charges, and gives any maximum of the density on a bond between two like atoms of a non-metal or metalloid to those atoms.", "Electrons between the atoms, as in an electride, count as an atom's unless the density has a maximum there."], "values": {"mean_charges_e": {"Y": 1.61, "Zr": 1.63, "B": -0.81}, "mean_basin_volumes_Å3": {"Y": 12.4, "Zr": 12.9, "B": 10.4}}, "structure": {"cell": {"a": 3.226, "b": 5.599, "c": 7.408}, "sites": [["Y", "2a", 0, 0, 0], ["Zr", "2c", 0.5, 0.5, 0], ["B", "8l", 0, 0.3337, 0.2487]], "relaxed_in": "r²SCAN", "starting_structure": "a calculated one from the Alexandria database"}, "ground_state": {"method": "r²SCAN", "program": "our DFT code", "energy_above_hull_meV_per_atom": 32, "magnetic_order": "none"}, "notes_on_the_results": {"notes": ["The remaining notes are on the crystal's structure and ground state.", "The crystal lies 32 meV per atom above another structure of this formula, one from OQMD in space group P6/mmm."]}, "run_times": {"this_property": ["Our DFT code, r²SCAN single point with Bader charges (6 atoms, 1,215 k-points): 20 s on 4 vCPUs (Intel Xeon)."]}}